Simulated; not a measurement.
{"material": "amorphous SiO₂/largely crystalline HfO₂ with an oxide layer of 75% B and 25% Sm", "family": "dipole layers between amorphous silica and largely crystalline hafnia", "design": {"dopant": "Sm", "codopant": "B", "share": 75}, "added_cations_1e14_per_cm2": {"B": 5.44, "Sm": 1.81}, "method": "Learned potentials made this structure. NEP89 quenched the two films, and PET-MAD relaxed them, and then, with every mass set to 25 u, melted the middle of the stack at 5000 K, held it at 3200 K for 4.5 ps, cooled it to 1400 K in 9 ps and then to 100 K, and relaxed it. r²SCAN in our DFT code at 500 eV (PAW, Γ point, dipole correction) then relaxed it for up to 12 steps, towards 0.12 eV/Å. Atoms tagged 0 stayed where the potentials put them, and those tagged 2 moved as one body. The undoped stacks' and crystalline oxides' values were calculated beforehand in our DFT code, with the same PAW files. A threshold shift is the vacuum step of a blank, which is the same stack with a layer of HfO₂, less this stack's. The learned potential is poor for open 4f shells, so it melted Y in place of Sm, and only the DFT relaxation tells the two apart. There Sm is trivalent, with its 4f electrons held in the core, so their levels are left out of the gap.", "check_against_measurements": "This method missed its check: for six elements, differences between mean shifts were 0.32 V off, where 0.25 was allowed and predicting no change gives 0.44. That supports a large change's direction, and not its size. The other quantities are unchecked. No measured shift was compared for B. No measured shift was compared for Sm.", "limits": "There is no silicon channel, gate metal or fixed charge, and the layer was put at the interface by hand. The potentials have no explicit long-range electrostatics. PET-MAD's energies favour large dipoles more than r²SCAN's do, so it probably exaggerates differences between layers. The slab's free faces can set its gap. The melt's height is fixed by an assumed volume for each oxide, which the added thickness mostly repeats.", "note": "This is one small glass. Its step scatters from glass to glass by 0.6 to 1.2 V, depending on the layer, so only the mean of many is a prediction. A state's shares are as our DFT code divides it among the atoms, and another division would give other shares.", "caution": "Some of these results are doubtful; see the notes after them.", "zero_of_the_shifts": "The blank only adds HfO₂ to HfO₂, which should shift nothing, yet its vacuum step lies 0.26 ± 0.05 V from that of the stack with no layer, for an unknown cause. So the zero of these shifts is unsure by about that much, and those from the blank were mostly more negative than the measured ones. This layer's mean shift is negative from the blank and positive from the stack with no layer, so the calculation doesn't show which way it moves a threshold.", "threshold_shift_of_all_cells_V": {"mean": -0.208, "standard_error": 0.078, "cells": 127, "mean_from_the_stack_with_no_layer": 0.052}, "r2SCAN": {"vacuum_step_hafnia_less_silica_eV": -2.615, "slab_gap_eV": 3.854, "highest_filled_state_shares": {"O": 0.95, "Si": 0.03, "Hf": 0.01, "B": 0.0, "Sm": 0.01}, "lowest_empty_state_shares": {"O": 0.42, "Si": 0.0, "Hf": 0.58, "B": 0.0, "Sm": 0.01}, "threshold_shift_V": 0.838, "largest_force_left_eV_per_angstrom": 0.088, "dopants": {"B": {"effective_coordination_number": 2.9, "oxygen_bond_angstrom": 1.364, "share_of_its_oxygens_on_Si": 0.24, "share_of_its_oxygens_on_Hf": 0.88}, "Sm": {"effective_coordination_number": 5.19, "oxygen_bond_angstrom": 2.34, "share_of_its_oxygens_on_Si": 0.18, "share_of_its_oxygens_on_Hf": 0.91}}, "Si_O_Si_bridges": 42, "oxygens_on_one_Si": 12, "O_O_bonds": 0}, "structure_from_the_learned_potentials": {"cell_angstrom": [10.5, 10.5, 29.0], "elements": "O O Si O Si Si Si O O O O Si O O O O O O O Si O Si O Si O Si Si O O Si O Si O O O O O Si O O Si O Si Si O O Si O O O O Si Si O O O Si O Si O O O O O O O O Si O Si Si O O O O O Hf O O Hf Hf Hf O O Hf O O O O O Hf O O Hf Hf Hf Hf O O O O O Hf O Hf O O O Hf O O O O O O O Hf Hf Hf Hf Hf O Hf Hf O O O O O O Hf O O Hf O O O Hf O O Hf O O O O B O O B Sm O Sm O O B B B O O O O O O B", "tags": "10101110010010010110101010010010010000111011101000000100111001110110001011212111111121122221121212111121122121122222111111212111111121111221111111111111111111111111", "positions_angstrom": [[3.575, 1.253, 9.857], [4.858, 1.587, 7.514], [4.974, 6.873, 9.384], [4.294, 5.002, 6.592], [0.769, 3.674, 11.152], [2.77, 1.239, 11.261], [7.672, 4.602, 15.873], [9.667, 4.363, 5.996], [8.791, 8.791, 8.14], [1.476, 2.203, 11.122], [9.619, 6.216, 7.66], [8.195, 3.984, 6.617], [4.235, 5.948, 10.495], [8.882, 0.385, 5.045], [7.023, 5.058, 6.261], [10.254, 3.674, 9.91], [2.601, 3.229, 5.78], [2.452, 10.17, 11.617], [7.852, 2.595, 10.467], [2.325, 1.642, 5.881], [1.934, 3.091, 14.089], [7.65, 1.052, 5.891], [2.704, 7.367, 12.035], [9.894, 7.629, 8.396], [8.514, 9.173, 14.262], [5.708, 5.776, 6.849], [1.197, 8.036, 6.12], [9.782, 6.559, 12.461], [0.794, 8.129, 7.718], [0.125, 5.529, 6.566], [5.691, 8.159, 10.006], [8.999, 10.402, 8.145], [2.305, 1.253, 7.484], [3.685, 2.042, 12.362], [0.942, 1.291, 5.138], [7.701, 0.554, 7.443], [5.988, 5.991, 8.436], [3.509, 1.893, 8.391], [6.992, 10.408, 10.566], [7.922, 7.901, 11.224], [3.037, 5.81, 11.581], [0.524, 9.231, 5.268], [6.652, 8.883, 11.077], [2.465, 8.88, 12.646], [4.364, 3.037, 14.64], [8.339, 3.732, 8.214], [3.426, 3.278, 13.378], [3.242, 3.494, 8.4], [4.696, 9.592, 6.957], [5.389, 7.23, 6.187], [7.774, 2.646, 5.838], [4.857, 0.524, 6.256], [4.173, 8.086, 6.865], [8.327, 5.312, 10.496], [3.883, 7.493, 8.358], [3.593, 0.827, 5.272], [8.647, 3.868, 9.792], [6.388, 4.093, 15.035], [9.019, 6.712, 11.074], [1.544, 5.079, 7.226], [6.196, 0.616, 5.357], [0.318, 8.954, 16.024], [3.54, 4.795, 12.796], [10.062, 7.294, 9.953], [0.556, 6.672, 5.499], [9.277, 0.529, 9.599], [1.781, 4.957, 10.99], [10.387, 0.167, 5.625], [2.803, 8.039, 6.004], [2.924, 4.26, 6.995], [8.193, 1.01, 10.712], [10.269, 0.291, 7.235], [5.076, 2.778, 20.677], [8.526, 1.133, 21.088], [6.145, 4.52, 22.131], [5.9, 9.005, 12.476], [1.87, 6.266, 23.108], [5.107, 6.264, 20.661], [6.502, 0.65, 14.413], [1.809, 6.099, 19.447], [10.399, 4.002, 14.473], [4.533, 9.93, 18.082], [0.916, 3.022, 16.131], [8.497, 8.005, 21.219], [9.556, 1.018, 22.886], [6.032, 0.739, 18.068], [8.806, 1.054, 16.991], [6.144, 1.02, 22.139], [8.342, 2.768, 23.233], [3.2, 8.018, 23.07], [7.033, 6.272, 21.513], [8.862, 8.052, 17.073], [1.774, 6.068, 17.328], [1.871, 9.764, 23.112], [4.141, 7.998, 21.211], [7.034, 2.769, 21.514], [5.413, 2.456, 18.573], [8.34, 6.262, 23.228], [7.844, 6.266, 19.529], [5.104, 3.26, 16.849], [6.108, 7.732, 15.207], [0.356, 7.671, 19.561], [9.557, 4.518, 22.873], [3.695, 1.262, 19.155], [8.372, 0.543, 14.05], [3.196, 1.016, 23.059], [0.119, 2.76, 22.17], [4.092, 5.928, 16.892], [7.034, 9.77, 21.516], [8.554, 4.416, 21.112], [2.677, 6.252, 21.297], [8.339, 9.764, 23.239], [0.118, 6.265, 22.172], [0.118, 9.764, 22.181], [6.143, 8.02, 22.14], [0.831, 4.513, 23.946], [4.12, 4.548, 21.248], [4.105, 1.001, 21.256], [5.544, 9.412, 14.353], [8.921, 4.451, 18.97], [5.801, 6.915, 16.893], [0.416, 4.76, 19.755], [9.556, 8.018, 22.882], [8.836, 7.974, 19.148], [3.198, 4.52, 23.058], [9.982, 5.462, 17.454], [8.794, 0.895, 12.199], [2.604, 9.83, 21.194], [2.028, 1.014, 15.319], [3.034, 7.962, 19.447], [2.32, 9.533, 15.535], [5.079, 9.77, 20.564], [0.83, 1.018, 23.955], [9.189, 0.825, 19.049], [7.874, 9.715, 19.576], [4.383, 9.892, 16.108], [3.12, 4.486, 19.411], [1.869, 2.765, 23.106], [0.829, 8.012, 23.953], [0.629, 0.728, 19.758], [1.48, 9.421, 19.373], [8.717, 5.116, 14.785], [7.209, 3.069, 19.392], [2.637, 2.686, 21.273], [10.126, 9.623, 18.21], [8.816, 2.201, 16.326], [9.84, 2.695, 18.87], [2.405, 9.812, 17.695], [2.939, 6.543, 16.585], [9.899, 7.584, 14.299], [9.179, 2.272, 14.967], [1.497, 2.772, 19.369], [7.225, 5.555, 17.089], [0.616, 5.753, 15.317], [0.541, 5.734, 16.686], [5.282, 3.458, 15.525], [1.7, 2.297, 15.292], [1.194, 8.87, 13.655], [3.574, 9.324, 13.777], [8.319, 3.398, 16.833], [10.452, 3.804, 12.548], [2.792, 7.573, 15.79], [5.651, 8.295, 18.23], [9.912, 8.918, 16.995]]}, "structure_after_r2SCAN": {"cell_angstrom": [10.5, 10.5, 29.0], "elements": "O O Si O Si Si Si O O O O Si O O O O O O O Si O Si O Si O Si Si O O Si O Si O O O O O Si O O Si O Si Si O O Si O O O O Si Si O O O Si O Si O O O O O O O O Si O Si Si O O O O O Hf O O Hf Hf Hf O O Hf O O O O O Hf O O Hf Hf Hf Hf O O O O O Hf O Hf O O O Hf O O O O O O O Hf Hf Hf Hf Hf O Hf Hf O O O O O O Hf O O Hf O O O Hf O O Hf O O O O B O O B Sm O Sm O O B B B O O O O O O B", "tags": "10101110010010010110101010010010010000111011101000000100111001110110001011212111111121122221121212111121122121122222111111212111111121111221111111111111111111111111", "positions_angstrom": [[3.588, 1.265, 9.868], [4.858, 1.587, 7.514], [4.972, 6.869, 9.38], [4.294, 5.002, 6.592], [0.826, 3.672, 11.239], [2.862, 1.242, 11.31], [7.934, 4.415, 15.992], [9.667, 4.363, 5.996], [8.791, 8.791, 8.14], [1.556, 2.208, 11.224], [9.619, 6.216, 7.66], [8.195, 3.984, 6.617], [4.264, 5.923, 10.498], [8.882, 0.385, 5.045], [7.023, 5.058, 6.261], [10.24, 3.646, 10.055], [2.601, 3.229, 5.78], [2.595, 10.172, 11.711], [7.82, 2.614, 10.456], [2.325, 1.642, 5.881], [2.131, 2.987, 14.23], [7.65, 1.052, 5.891], [2.811, 7.338, 12.109], [9.894, 7.629, 8.396], [8.543, 9.224, 14.296], [5.708, 5.776, 6.849], [1.197, 8.036, 6.12], [9.726, 6.601, 12.467], [0.794, 8.129, 7.718], [0.125, 5.529, 6.566], [5.648, 8.171, 10.021], [8.999, 10.402, 8.145], [2.305, 1.253, 7.484], [3.811, 2.021, 12.406], [0.942, 1.291, 5.138], [7.701, 0.554, 7.443], [5.988, 5.991, 8.436], [3.509, 1.893, 8.391], [6.959, 10.442, 10.55], [7.955, 7.945, 11.098], [3.099, 5.785, 11.613], [0.524, 9.231, 5.268], [6.668, 8.899, 11.029], [2.64, 8.864, 12.721], [4.566, 3.089, 14.675], [8.339, 3.732, 8.214], [3.581, 3.245, 13.437], [3.242, 3.494, 8.4], [4.696, 9.592, 6.957], [5.389, 7.23, 6.187], [7.774, 2.646, 5.838], [4.857, 0.524, 6.256], [4.173, 8.086, 6.865], [8.325, 5.332, 10.478], [3.883, 7.493, 8.358], [3.593, 0.827, 5.272], [8.646, 3.877, 9.799], [6.739, 3.723, 15.16], [9.026, 6.732, 11.044], [1.544, 5.079, 7.226], [6.196, 0.616, 5.357], [0.531, 9.069, 16.067], [3.596, 4.754, 12.825], [10.108, 7.278, 9.946], [0.556, 6.672, 5.499], [9.264, 0.535, 9.602], [1.817, 4.964, 11.032], [10.387, 0.167, 5.625], [2.803, 8.039, 6.004], [2.924, 4.26, 6.995], [8.167, 1.033, 10.691], [10.269, 0.291, 7.235], [5.507, 2.624, 20.772], [8.941, 0.983, 21.211], [6.568, 4.371, 22.239], [6.021, 8.987, 12.484], [2.294, 6.118, 23.216], [5.532, 6.123, 20.782], [6.609, 0.658, 14.466], [2.257, 5.962, 19.548], [10.655, 3.885, 14.629], [4.895, 9.802, 18.121], [1.251, 2.954, 16.35], [8.923, 7.842, 21.316], [9.979, 0.869, 22.994], [6.406, 0.608, 18.096], [9.166, 0.931, 17.177], [6.567, 0.871, 22.246], [8.765, 2.619, 23.34], [3.623, 7.869, 23.177], [7.456, 6.124, 21.621], [9.17, 8.007, 17.14], [2.051, 5.932, 17.427], [2.294, 9.615, 23.219], [4.566, 7.856, 21.32], [7.457, 2.62, 21.621], [5.824, 2.312, 18.646], [8.763, 6.113, 23.336], [8.242, 6.102, 19.632], [5.296, 3.054, 16.925], [6.385, 7.599, 15.184], [0.753, 7.51, 19.672], [9.98, 4.369, 22.981], [4.122, 1.123, 19.244], [8.465, 0.593, 14.047], [3.619, 0.867, 23.167], [0.542, 2.611, 22.277], [4.347, 5.904, 16.905], [7.457, 9.621, 21.624], [8.98, 4.271, 21.226], [3.099, 6.097, 21.41], [8.762, 9.615, 23.346], [0.541, 6.117, 22.28], [0.541, 9.615, 22.289], [6.566, 7.871, 22.248], [1.254, 4.364, 24.053], [4.544, 4.393, 21.356], [4.522, 0.86, 21.365], [5.808, 9.325, 14.379], [9.359, 4.289, 19.116], [6.078, 6.846, 16.894], [0.856, 4.624, 19.805], [9.979, 7.869, 22.989], [9.232, 7.806, 19.23], [3.621, 4.371, 23.165], [10.232, 5.414, 17.586], [8.782, 0.93, 12.181], [3.022, 9.683, 21.307], [2.417, 0.978, 15.543], [3.433, 7.818, 19.56], [2.567, 9.465, 15.612], [5.5, 9.625, 20.686], [1.253, 0.869, 24.063], [9.597, 0.688, 19.199], [8.274, 9.556, 19.704], [4.688, 9.701, 16.174], [3.605, 4.389, 19.493], [2.293, 2.616, 23.214], [1.252, 7.864, 24.061], [1.036, 0.574, 19.897], [1.862, 9.264, 19.495], [8.958, 4.983, 14.914], [7.638, 2.882, 19.506], [3.069, 2.553, 21.367], [10.5, 9.472, 18.351], [9.155, 2.054, 16.48], [10.258, 2.543, 18.982], [2.749, 9.682, 17.812], [3.156, 6.461, 16.635], [9.988, 7.559, 14.381], [9.492, 2.11, 15.109], [2.004, 2.594, 19.265], [7.396, 5.404, 17.129], [0.846, 5.648, 15.438], [0.798, 5.642, 16.806], [5.526, 3.265, 15.6], [2.007, 2.234, 15.479], [1.382, 8.867, 13.747], [3.788, 9.246, 13.848], [8.675, 3.272, 16.977], [10.631, 3.823, 12.707], [2.91, 7.489, 15.859], [6.006, 8.18, 18.288], [10.204, 8.899, 17.088]]}, "notes_on_the_results": {"known_limit": "Where our DFT code holds a lanthanide's 4f shell in the core, it uses pslibrary's PAW files with an added f projector. That projector was set by agreement with VASP, so a repeat in VASP isn't wholly independent. "}, "run_times": ["melt and quench of 2 cells with the learned potential PET-MAD, 64 runs (164 atoms): 2,184 to 7,458 s each on 4 vCPUs (AMD EPYC, Intel Xeon).", "r²SCAN relaxation in our DFT code, 128 runs (164 atoms): 127 to 865 s each on 16 vCPUs (AMD EPYC, Intel Xeon).", "HSE06 single point in our DFT code, 4 runs (164 atoms): 640 to 742 s each on 16 vCPUs (AMD EPYC, Intel Xeon)."]}